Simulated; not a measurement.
{"formula": "Ba2RhBi6", "space_group": "P-3m1", "property": "plasma frequency and Fermi velocity", "method": {"name": "r²SCAN+rVV10", "program": "The DFT code and BoltzTraP2 26.3.1", "known_error": "In our tests on 28 metals, its plasma frequencies missed the measured ones by 13% in the median and were mostly too high, most of all in the magnets Fe and FeSn, at 1.7 and 2.6 times the measured."}, "notes": ["BoltzTraP2 interpolated the bands from 1768 irreducible k-points. The sums over the Fermi surface are at 300 K, without spin–orbit coupling. The plasma frequency is Drude's, unscreened. All electrons are taken to have one mean free path λ, which isn't calculated. Correlations that make electrons heavier are left out."], "structure": {"cell": {"a": 7.319, "c": 6.096}, "sites": [["Ba", "2d", "1/3", "2/3", 0.2183], ["Rh", "1a", 0, 0, 0], ["Bi", "6i", 0.1683, 0.8317, 0.713]], "relaxed_in": "r²SCAN+rVV10", "starting_structure": "a calculated one from the Alexandria database"}, "values": {"plasma_frequency_eV": 3.5, "rms_fermi_velocity_1e5_m_per_s": 5.76, "resistivity_times_mean_free_path_1e-16_ohm_m2": 24.7, "lowest_plasma_frequency_eV": 2.67, "highest_plasma_frequency_eV": 3.85, "resistivity_times_mean_free_path_along_best_axis_1e-16_ohm_m2": 21.0, "resistivity_times_mean_free_path_along_worst_axis_1e-16_ohm_m2": 38.0}, "ground_state": {"method": "r²SCAN+rVV10", "program": "dft", "energy_above_hull_meV_per_atom": 77, "magnetic_order": "none"}, "notes_on_the_results": {"notes": ["The plasma frequency is 3.85 eV in the ab plane and 2.67 along c, with a root mean square of 3.50. On their own k-mesh, these sums have 0.45 states per eV and atom at the Fermi level.", "The resistivity times λ is 21.0 × 10⁻¹⁶ Ω m² in the ab plane and 38.0 along c, with a harmonic mean of 24.7."]}, "run_times": {"this_property": ["r²SCAN+rVV10 single point with band energies, 9 runs (9 atoms, 189 k-points): from 6 s (bands at 51 k-points) to 58 s (bands at 1,768 k-points) on 16 vCPUs, summing to 3.9 min.", "BoltzTraP2, band interpolation and Boltzmann transport, 5 runs (9 atoms, 6 bands): from 4 s (51 irreducible k-points) to 19 s (1,768 irreducible k-points) on 4 vCPUs, summing to 40 s.", "Together these used 65 vCPU-minutes."]}}